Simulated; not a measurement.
{"formula": "Sr4Ru2O9", "space_group": "P321", "property": "band gap and magnetic moments under pressure", "method": {"name": "r²SCAN, from cells of slightly less and more volume with the shape and atoms relaxed, at 0 K", "program": "dft", "known_error": "In our tests of r²SCAN on nine mostly stiff crystals without moments, the gap's dE/d ln V was on average 1.0 eV from the measured one and its dE/dP 7 meV per GPa, though a soft crystal's error per GPa can be many times that, and those tests say nothing of a magnet's slopes."}, "notes": ["The remaining notes are on the crystal's structure and ground state.", "r²SCAN can choose the wrong magnetic order, or give one to a crystal that really has none."], "caution": "The crystal's structure or ground state is in some doubt; see the notes after the results.", "structure": {"cell": {"a": 9.653, "c": 8.107}, "sites": [["Sr", "3e", 0.3239, 0, 0], ["Sr", "3f", 0.3491, 0, 0.5], ["Sr", "6g", 0.018, 0.6819, 0.2466], ["Ru", "2c", 0, 0, 0.1717], ["Ru", "2d", "1/3", "2/3", 0.0728], ["Ru", "2d", "1/3", "2/3", 0.4146], ["O", "3e", 0.8456, 0, 0], ["O", "6g", 0.0096, 0.177, 0.7189], ["O", "6g", 0.1623, 0.5155, 0.2456], ["O", "6g", 0.1754, 0.684, 0.961], ["O", "6g", 0.1739, 0.6871, 0.5273]], "relaxed_in": "r²SCAN", "starting_structure": "a calculated one from the Materials Project"}, "values": {"gap_slope_with_pressure_meV_per_GPa": -16.6, "gap_slope_with_log_volume_eV": 1.56, "least_direct_gap_slope_with_log_volume_eV": 1.48, "log_moment_slope_with_log_volume": 0.18, "hydrostatic_bulk_modulus_GPa": 94.1}, "ground_state": {"method": "r²SCAN", "program": "dft", "energy_above_hull_meV_per_atom": 0, "band_gap_eV": 1.45, "magnetic_order": "antiferromagnetic"}, "notes_on_the_results": {"notes": ["With 2% less and more volume (steps of 0.02 in ln V), and the shape and atoms relaxed, in the same magnetic order, the pressure changes by +1.98 and −1.78 GPa, which is a bulk modulus of 94.1 GPa. Each 1% of volume changes a by 0.28% and c by 0.45%.", "The r²SCAN gap changes by −32 meV when squeezed and by +31 meV when stretched, so dE/d ln V is 1.56 eV and dE/dP is −16.6 meV per GPa.", "The least direct gap changes by −30 meV when squeezed and by +29 meV when stretched, so its dE/d ln V is 1.48 eV and its dE/dP is −15.7 meV per GPa.", "The integral of the spin density's size, which is 0.39 μB per atom, changes by −0.37% when squeezed and by +0.34% when stretched, so d ln m/d ln V is 0.18.", "The remaining notes are on the crystal's structure and ground state.", "Without a U, the gap in r²SCAN of a compound with moments on an open d shell can be several times too narrow.", "The ground state leaves out spin–orbit coupling, which is strong on Ru, and can change or remove the moments, and with them the order and any gap."]}, "run_times": {"this_property": ["r²SCAN relaxation in a fixed cell, 5 runs (45 atoms, 80 k-points, spin-polarised): from 2.9 min (4 steps) to 4.1 min (3 steps) on 16 vCPUs (AMD EPYC), summing to 18 min.", "r²SCAN single point with band energies, 3 runs (45 atoms, 80 k-points, bands at 26 k-points, spin-polarised): 1.7 to 3.1 min each on 16 vCPUs (AMD EPYC), summing to 7.2 min.", "Together these used 6.7 vCPU-hours."]}}